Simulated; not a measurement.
{"formula": "Sc2Au3Al5", "space_group": "Cmc2_1", "property": "Bader charges", "method": {"name": "r²SCAN, with Bader's analysis of the density", "program": "our DFT code", "known_error": "In our tests on over 100 crystals, our DFT code's and VASP's mean charges of an element differed by 0.01 e in the median, and by about 0.3 e at most, in perchlorates, where our DFT code's match a calculation with all the electrons."}, "notes": ["Sites are numbered by element in the order of the structure's list, and are given only where an element's atoms differ by 0.05 e or more.", "A Bader charge is not an oxidation state: in a salt it's usually smaller, and in an alloy it also counts how the atoms share the space.", "Our own script averages the atoms' charges, and gives any maximum of the density on a bond between two like atoms of a non-metal or metalloid to those atoms.", "Electrons between the atoms, as in an electride, count as an atom's unless the density has a maximum there.", "The values leave out spin–orbit coupling."], "structure": {"cell": {"a": 4.21, "b": 24.583, "c": 6.856}, "sites": [["Sc", "4a", 0, 0.0192, 0], ["Sc", "4a", 0, 0.3259, 0.0226], ["Au", "4a", 0, 0.1076, 0.7469], ["Au", "4a", 0, 0.2738, 0.546], ["Au", "4a", 0, 0.4516, 0.7746], ["Al", "4a", 0, 0.1009, 0.3643], ["Al", "4a", 0, 0.2068, 0.8368], ["Al", "4a", 0, 0.2087, 0.2487], ["Al", "4a", 0, 0.3792, 0.4935], ["Al", "4a", 0, 0.4476, 0.1591]], "relaxed_in": "r²SCAN", "starting_structure": "a calculated one from the Alexandria database"}, "values": {"mean_charges_e": {"Sc": 1.56, "Au": -3.46, "Al": 1.45}, "charges_of_unlike_sites_e": {"Sc1": 1.62, "Sc2": 1.51, "Au1": -3.4, "Au2": -3.68, "Au3": -3.31, "Al1": 1.15, "Al2": 1.75, "Al3": 1.12, "Al4": 1.64, "Al5": 1.6}, "mean_basin_volumes_Å3": {"Sc": 11.8, "Au": 34.9, "Al": 9.8}}, "ground_state": {"method": "r²SCAN", "program": "our DFT code", "energy_above_hull_meV_per_atom": 0, "magnetic_order": "none"}, "run_times": {"this_property": ["Our DFT code, r²SCAN single point with Bader charges (20 atoms, 288 k-points): 19 s on 16 vCPUs (AMD EPYC)."]}}